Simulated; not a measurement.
{"material": "amorphous Ta₄₃Zr₃₅La₂₂ oxide", "nominal_atomic_percent": {"La": 7.09, "O": 67.79, "Ta": 13.85, "Zr": 11.27}, "how_its_cells_were_made": "The learned potential PET-MAD-S 1.6 cooled 6 melts of about 99 atoms (starting temperature 4100 to 4500 K) at 90 to 99 K/ps, with its pressure corrected to DFT's, to 45% of their starting temperature, and then to 300 K in a few ps. VASP, in r²SCAN+rVV10 without spin, then relaxed each glass's atoms and volume at 0 K. Springs kept the hot anions from pairing. So fast a quench leaves more disorder than a real glass has, and the composition may really crystallise or unmix.", "cell": "Number 1 of 6. One cell's values scatter about the glass's.", "atoms_in_the_cell": {"La": 7, "O": 65, "Ta": 13, "Zr": 11}, "structure": {"method": "A learned potential's quench, last relaxed in r²SCAN+rVV10 by our DFT code.", "cubic_cell_side_angstrom": 10.818, "positions_angstrom": {"La": [[10.22, 2.02, 6.3], [3.88, 7.76, 2.45], [4.51, 10.41, 5.9], [4.51, 3.82, 6.74], [0.59, 5.58, 7.8], [10.62, 2.43, 2.54], [3.84, 2.12, 2.71]], "O": [[6.78, 4.24, 0.63], [9.3, 7.96, 2.53], [8.77, 3.11, 4.24], [7.54, 2.0, 1.92], [3.19, 9.22, 0.69], [5.5, 1.7, 5.75], [5.88, 2.66, 8.41], [9.61, 1.58, 0.53], [3.2, 0.37, 4.06], [1.51, 9.0, 9.42], [6.97, 8.46, 3.13], [4.29, 4.02, 10.2], [4.38, 4.36, 1.84], [5.02, 1.36, 0.75], [1.19, 0.46, 7.52], [3.6, 9.19, 7.83], [2.19, 6.34, 3.78], [10.41, 8.92, 7.29], [3.51, 6.37, 0.43], [1.94, 7.43, 7.11], [3.45, 3.47, 4.56], [1.82, 3.79, 2.34], [8.25, 10.22, 1.42], [4.92, 8.51, 4.78], [8.27, 9.01, 9.94], [5.84, 0.48, 3.21], [9.5, 3.95, 0.97], [8.05, 8.21, 5.55], [1.79, 8.85, 2.91], [0.29, 3.73, 4.64], [3.22, 5.66, 8.57], [7.95, 1.89, 6.48], [6.94, 9.93, 7.25], [7.68, 5.65, 3.46], [8.81, 6.74, 8.12], [0.48, 3.08, 8.21], [8.43, 3.47, 9.18], [0.71, 5.13, 10.37], [8.31, 0.15, 4.29], [9.07, 0.15, 8.52], [0.44, 0.55, 10.0], [5.14, 6.1, 3.57], [2.16, 4.82, 6.27], [7.45, 1.08, 10.31], [4.88, 6.4, 6.37], [9.58, 4.37, 6.61], [7.41, 5.36, 5.85], [3.2, 2.24, 8.0], [10.52, 9.2, 4.31], [6.14, 5.35, 8.53], [8.85, 6.64, 0.21], [10.21, 5.4, 2.88], [10.59, 9.51, 0.58], [6.17, 6.7, 1.12], [2.25, 2.68, 10.53], [4.95, 7.64, 9.24], [2.94, 0.33, 9.94], [10.38, 6.4, 5.14], [2.04, 9.65, 5.69], [5.9, 9.5, 0.59], [0.34, 1.01, 4.36], [1.53, 0.54, 1.92], [0.86, 6.91, 1.46], [6.03, 3.35, 3.59], [5.31, 0.25, 8.93]], "Ta": [[10.31, 5.76, 0.91], [1.55, 10.17, 0.38], [3.79, 7.15, 7.69], [1.96, 4.58, 4.42], [8.59, 9.15, 4.01], [1.5, 10.38, 4.03], [6.54, 0.41, 1.48], [9.15, 4.99, 4.7], [1.55, 1.8, 8.95], [6.12, 4.83, 2.46], [8.14, 2.93, 0.15], [1.38, 9.32, 7.59], [9.34, 10.71, 10.47]], "Zr": [[7.1, 1.82, 4.51], [2.58, 4.61, 0.52], [4.41, 9.56, 9.87], [5.27, 5.77, 10.3], [7.11, 0.99, 8.11], [6.31, 7.07, 4.87], [0.33, 7.36, 3.41], [4.43, 2.05, 9.69], [7.71, 8.11, 1.08], [8.5, 8.79, 7.87], [7.94, 5.01, 7.82]]}}, "density": {"method": "The volume that VASP's r²SCAN+rVV10 gave after the learned potential's quench.", "known_error": "It was 4% from the measured density (root mean square) in 45 oxide glasses and dense films.", "g_per_cm3": 7.04}, "thermal_conductivity": {"method": "Calculated by the harmonic theory of Allen and Feldman, in r²SCAN+rVV10 without spin, by our plane-wave PAW DFT code. That relaxed the cell's atoms again at its volume, to 0.003 eV/Å, and found its force constants by perturbation theory, at 500 eV and Γ. They were interpolated to 4×4×4 wavevectors, with the long-ranged forces of the Born charges. A mode's diffusivity sums its couplings to the others by the heat flux, and we gave that sum's delta function a Gaussian's standard deviation of 1.1 meV, which is four spacings of the lower half of the modes. The modes have Bose–Einstein statistics, and the structure is frozen at every temperature. Anharmonicity, the long free paths of sound waves, any electrons' heat and a film's interfaces are left out.", "known_error": "It usually reads low, and it failed its check on films. For about 55 bulk oxide glasses at room temperature, it gave a median 0.8 of the measured value, and 0.65 to 1.1 for eight in ten. About a quarter of those were measured as diffusivities, which we multiplied by our own heat capacities. For 19 oxide and nitride films the median was 0.8 too, but that range was 0.5 to 1.6, and it predicted the changes between one laboratory's films no better than assuming none. In–Zn and In–Ga–Zn oxides read 0.45 to 0.75, and no oxide of Hf or Zr could be checked. Other temperatures are nearly unchecked, and the cold values can be much lower still, as Si₃N₄'s was at 100 K.", "at_300_k_w_per_m_k": 0.823, "along_x_y_and_z_at_300_k_w_per_m_k": [0.848, 0.846, 0.773], "by_temperature_w_per_m_k": {"100 K": 0.419, "150 K": 0.573, "200 K": 0.685, "250 K": 0.765, "300 K": 0.823, "400 K": 0.894, "500 K": 0.934, "600 K": 0.958}}, "dielectric_response": {"method": "Perturbation theory in r²SCAN+rVV10 by our DFT code, on a shifted 2×2×2 mesh, with the ions' part from the harmonic modes at Γ. One soft mode can dominate that part in a cell.", "known_error": "These weren't themselves checked against measurements. In 356 oxide cells both constants were a median 2% above those of a method in VASP, whose static constant erred by about 25% against measured oxides. That one was 1.6 to 1.8 times too high for five of nine films with much La or Zr, and only 0.4 to 0.6 of the four highest measured constants, those of Nb₂O₅, SrTa₂O₆, LaLuO₃ and a bismuth borate.", "electronic_dielectric_constant": 4.54, "static_dielectric_constant": 24.3, "mean_born_charges_e": {"La": 4.47, "O": -2.52, "Ta": 5.74, "Zr": 5.25}}, "run_times": ["r²SCAN+rVV10 relaxation, perturbation theory with a field and Allen–Feldman sums in our DFT code (96 atoms): 502 s on 16 vCPUs (AMD EPYC)."]}